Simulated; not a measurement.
{"formula": "Sr3Cr2O8", "space_group": "R-3m", "property": "relaxed structure and ground state", "method": {"name": "r²SCAN+rVV10", "program": "dft", "in_general": "The crystal is relaxed with density functional theory in a plane-wave PAW code, using r²SCAN+rVV10, with spin. That is r²SCAN, a meta-GGA functional, with the nonlocal rVV10 term for dispersion forces. DFT starts from a learned potential's guess (PET-MAD or PET-OMat) where that lies near the starting structure, and from the starting structure too where the guess goes far. A few collinear magnetic orders are tried wherever a moment survives, and the relaxation keeps the starting symmetry unless such an order lowers it. All this is at 0 K, for perfectly ordered crystals, without zero-point energy, spin–orbit coupling or a Hubbard U.", "caveats": ["The ground state's runs didn't search the filling of the open d or f shell, so a state of lower energy, perhaps with a gap, may have been missed."]}, "caution": "Some of these results are doubtful; see the notes after them.", "values": {"volume_Å3_per_atom": 13.64, "density_g_per_cm3": 4.64, "formation_energy_eV_per_atom": -2.759, "cohesive_energy_eV_per_atom": 5.54, "band_gap_eV": 0.0, "magnetic_order": "ferromagnetic", "net_spin_moment_μB_per_formula_unit": 2.0, "largest_atomic_spin_moment_μB": 0.75}, "structure": {"cell": {"a": 5.521, "c": 20.145}, "sites": [["Sr", "3a", 0, 0, 0], ["Sr", "6c", 0, 0, 0.2032], ["Cr", "6c", 0, 0, 0.406], ["O", "6c", 0, 0, 0.3228], ["O", "18h", 0.1669, 0.8331, 0.1018]], "relaxed_in": "r²SCAN+rVV10", "starting_structure": "a measured one from the Crystallography Open Database", "before_relaxation": {"space_group": "R-3m", "cell": {"a": 5.562, "c": 20.221}, "sites": [["Sr", "3a", 0, 0, 0], ["Sr", "6c", 0, 0, 0.203], ["Cr", "6c", 0, 0, 0.405], ["O", "6c", 0, 0, 0.323], ["O", "18h", 0.164, 0.836, 0.103]]}}, "measured": ["Measured at an unlisted temperature: a = 5.562 Å and c = 20.221 Å (Cuno and Müller-Buschbaum, Zeitschrift für anorganische und allgemeine Chemie, 1989; COD 2002131). The relaxed volume is 1.8% smaller. In the measured cell, the relaxed fractional coordinates put every atom within 0.04 Å of its measured place."], "notes_on_the_results": {"notes": ["Relaxed Sr₃Cr₂O₈: space group R-3m, 13 atoms in the primitive cell, 13.64 Å³ per atom, 4.64 g/cm³", "Neighbours: Sr1 has 12 O (6 at 2.60 and 6 at 3.19 Å) [distorted SrO₁₂ icosahedron]. Sr2 has 10 O (1 at 2.41, 3 at 2.59 and 6 at 2.82 Å). Cr has 4 O (1 at 1.68 and 3 at 1.70 Å) [CrO₄ tetrahedron]. O1 has 1 Cr at 1.68 Å and 4 Sr (1 at 2.41 and 3 at 3.19 Å). O2 has 1 Cr at 1.70 Å and 4 Sr (1 at 2.59, 1 at 2.60 and 2 at 2.82 Å). The shortest Sr–Cr distance is 3.39 Å, Sr–Sr 3.51 Å and Cr–Cr 3.79 Å.", "Formation energy: −2.759 eV per atom, from fcc Sr (space group Fm-3m, ferromagnetic in r²SCAN+rVV10, unlike the real metal; the moments lower it by about 8 meV per atom), antiferromagnetic bcc Cr (space group Im-3m) and O₂ molecules.", "Magnetism: undecided, since the lowest states are too close to rank with confidence. One has opposed spins and no net moment, and the results here are for another, which is ferromagnetic, with a net moment of 2.00 μB per formula unit (μ₀M = 0.131 T). The moments within atomic spheres, whose radii are about 0.4 of each atom's shortest bond and so grow with it, are Cr 0.75 μB.", "This is the lowest state found from 24 collinear starts. On one structure close to the final one, rougher runs with fewer k-points give the states these energies in meV per Cr, by the share of Cr–Cr pairs that are opposed: parallel, 0; all at 3.79 Å, none at 4.32 Å and none at 4.34 Å, +0.4; all at 3.79 Å, all at 4.32 Å and all at 4.34 Å, +1.0; all at 3.79 Å, none at 4.32 Å and all at 4.34 Å, +4.3. With each relaxed and with the full k-points, the best other state lies 0.5 meV per Cr higher. The list leaves out further states, from +5.5 up.", "The starting symmetry leaves electrons in a partly filled degenerate level, so strains that split it were tried too, and led to this state.", "Parallel spins gain 18.5 meV per Cr on leaving the crystal's symmetry, under which the electrons share a degenerate level's orbitals equally. That comes from filling some of those orbitals rather than others, together with the distortion, and mostly from the filling if the atoms hardly move.", "That distortion strains the crystal by up to 0.4% and shifts atoms by up to 0.05 Å, which is averaged out in the structure above.", "Band gap (r²SCAN+rVV10): none, as the valence and conduction bands overlap, by at least 0.05 eV. The density of states at the Fermi level, averaged over about 0.1 eV, is 0.22 per eV per atom. Its spin polarisation is 100%, in favour of the majority spin. It is a half-metal: the minority spin has a gap of 3.49 eV, with the Fermi level 2.70 eV above the gap's lower edge."]}, "run_times": {"this_calculation": ["r²SCAN+rVV10 single point, 8 runs (13 atoms): from 12 s (128 k-points, light settings) to 32 s (108 k-points, spin-polarised, light settings) on 4 vCPUs, summing to 3.6 min.", "r²SCAN+rVV10 single point, 25 runs (spin-polarised): from 12 s (13 atoms, 108 k-points, light settings) to 2.8 min (26 atoms, 288 k-points) on 16 vCPUs, summing to 16 min.", "r²SCAN+rVV10 relaxation, 5 runs (spin-polarised): from 61 s (13 atoms, 245 k-points, 6 steps) to 7.0 min (13 atoms, 567 k-points, 2 steps) on 16 vCPUs, summing to 21 min.", "r²SCAN+rVV10 single point with band energies, 4 runs (13 atoms, 567 k-points, spin-polarised): from 3.9 min (bands at 21 k-points) to 6.6 min (bands at 320 k-points) on 16 vCPUs, summing to 22 min.", "Together these used 16 vCPU-hours."]}}